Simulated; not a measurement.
{"fragment": "N", "formula": "N", "face": "D0₂₃-ZrAl₃(110)", "about": "Part of a network of reactions for the thermal atomic layer deposition of ZrAl3 on itself. The slab was cut from the crystal at rev-vdW-DF2's lattice (a = 4.007, c = 17.296 Å), and is 8.6 Å thick, with its lowest 57% of atoms held and Al outermost. In rev-vdW-DF2 it had the lowest surface energy of 26 endings of 5 low-index faces that aren't polar, each in its smallest cell, at chemical potentials midway between those of the film's equilibria with its two neighbouring solids. In rev-vdW-DF2's tests of this slab with Cl, CO and an adatom, a finer k-mesh than the energies' moved an energy of adsorption by up to 0.03 eV (1.9%), a wider cell (where the site was the same) by 0.01 eV (0.7%), and more held layers by 0.05 eV (3.6%), where the percentages are of those energies' mean size. The film is taken to be this form of the crystal, though it may grow in another, or be amorphous.", "method": "Plane-wave PAW DFT. rev-vdW-DF2 made the structures and vibrations, from starts that learned potentials proposed, and r²SCAN+rVV10, optB88-vdW and RPBE are single points on those structures. optB88-vdW is close kin to rev-vdW-DF2, so their agreement shows little, and RPBE has no dispersion, so it binds large fragments too weakly. A star marks what is adsorbed. Each fragment is alone in its cell on a clean face, where a film that grows is crowded and rough. Energies are electronic, with no zero-point energy unless they say so. The slab is Al66Zr18, with its lowest 48 atoms held, in a cell of 1.47 nm² by 22.5 Å, with a dipole correction. Its k-mesh is 2×2 shifted for structures and 3×3 shifted for energies, which are extrapolated from a Gaussian smearing of 0.2 eV. Each energy had a search for lower electronic states. rev-vdW-DF2's also tested for a magnet, and the other methods have spin only where it found one. Free molecules and solids were relaxed in rev-vdW-DF2 too, in cells and meshes of their own, and each method has one cutoff for them and the slab. Atoms count as bonded within 1.22 times the sum of their covalent radii plus 0.1 Å, and hollows of different stacking aren't told apart. Wavenumbers are with the slab held still, so by the reduced mass the stretch of a bond to one of its atoms is too low, by up to about half where that atom is much the lighter.", "search": "The learned potential PET-MAD relaxed 32 starts, which were made by docking it at random sites. Another learned potential relaxed 48 more starts. DFT relaxed 2 of the proposed structures.", "known_errors": ["Against 9 binding energies of H, O and small molecules on Ru, Rh and Ir, derived from measurements, the mean absolute error was 0.33 eV (29% of the mean size) in rev-vdW-DF2, 0.49 (43%) in r²SCAN+rVV10, 0.33 (29%) in optB88-vdW and 0.29 (25%) in RPBE. In rev-vdW-DF2, all of them were too strong. RPBE's error is mostly that of NH₃ and two alkanes, which it binds too weakly or not at all. In rev-vdW-DF2, 7 differences between them of over 0.2 eV (0.61 on average) were 25% off, and 100% had the right sign. So rev-vdW-DF2 missed our pass mark (0.2 eV and 25%, with differences under 50% off and 85% right in sign). Trends between faces are barely tested. No measured case had a halogen, a precursor or a large ligand, or was on Mo or a compound.", "A random 75 early fragments were searched again, about three times as hard and from another seed. In rev-vdW-DF2 that found a state over 0.1 eV lower (3% of a mean formation energy) in 6 of them, by at most 0.8 eV. The larger ones among them had had about 50 to 65 starts on PET-MAD, where later ones have 112."], "formation_energy_eV": {"reaction": "NH3(g) → N* + 1.5 H2(g)", "rev-vdW-DF2": -0.56, "r²SCAN+rVV10": -0.51, "optB88-vdW": -0.74, "RPBE": -0.11, "range": "0.63 eV, 131% of their mean size (0.23 eV without RPBE)", "signs": "agree"}, "in_rev-vdW-DF2": {"bonded": "N to 2 Al and 2 Zr", "bonds_to_the_slab_Å": {"N1–Al(s)": [1.79, 1.79], "N1–Zr(s)": [2.42, 2.42]}, "bader_charge_e": -2.15, "work_function_eV": {"clean": 4.21, "with_it": 4.22}, "d_band_centre_of_the_bonded_atoms_when_clean_eV": 1.24, "largest_move_of_a_slab_atom_Å": 0.38, "wavenumbers_cm-1": "190 286 850", "poses_and_their_eV_above_it_on_the_structures_mesh": [["N to 2 Al and 2 Zr", 0.0], ["N to 2 Al and 1 Zr", 0.32]], "structure_Å": "N1 0.00 0.00 0.18; Zr(s) 1.34 -1.32 -1.34; Zr(s) -1.34 1.32 -1.34; Al(s) 1.25 1.28 0.11; Al(s) -1.26 -1.28 0.12"}, "run_times": ["a search for a fragment's poses with the learned potential PET-MAD (85 atoms): 112 s on 16 vCPUs (Intel Xeon).", "relaxations with a learned potential, and not DFT (85 atoms): 5 s on one shared H100.", "rev-vdW-DF2 relaxation of a slab, 3 runs (84 to 85 atoms): 34 to 86 s each on 16 vCPUs (Intel Xeon).", "rev-vdW-DF2 single point on a slab, with a search for lower electronic states, 3 runs (84 to 85 atoms): 20 to 526 s each on 16 vCPUs (AMD EPYC, Intel Xeon).", "r²SCAN+rVV10 single point on a slab, with a search for lower electronic states, 2 runs (84 to 85 atoms): 74 to 136 s each on 16 vCPUs (AMD EPYC, Intel Xeon).", "optB88-vdW single point on a slab, with a search for lower electronic states, 2 runs (84 to 85 atoms): 82 to 95 s each on 16 vCPUs (Intel Xeon).", "RPBE single point on a slab, with a search for lower electronic states, 2 runs (84 to 85 atoms): 25 to 41 s each on 16 vCPUs (AMD EPYC).", "rev-vdW-DF2 force constants of an adsorbate by finite differences in the DFT code (85 atoms): 211 s on 16 vCPUs (Intel Xeon)."]}